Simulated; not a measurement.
{"film": "amorphous Ga–Zn oxide (Ga:Zn = 5:1)", "defect": "an oxygen vacancy", "method": "Plane-wave PAW DFT in VASP 6.6.1, with the potentials In_d, Ga_d_GW, Zn, O and H, at 450 eV, in a periodic amorphous cell of about 72 metal atoms, made self-consistent at the one k-point (¼, ¼, ¼). Each run begins with a rough one in PBEsol, which in a charged cell gives a BRMIX warning, as it starts from neutral atoms. Every run is a single point at a structure that r²SCAN relaxed in our DFT code, in a cell that a learned potential had quenched. A defect's structure is a minimum from a search about one site. It needn't be the lowest there, nor its charge the stable one. The cell has one defect for about 100 O, and a uniform background cancels any charge. Its O are matched to the perfect film's by the least movement, which also names any vacant site, and a distance from the defect is from the nearest of that site and its H. r²SCAN and LAK are meta-GGAs, and HSE06 is a screened hybrid. A shift is a core electron's binding energy, as XPS sees it, less its element's mean in the perfect cell. An initial-state shift has no hole, and is that of the depth of r²SCAN's 1s level, for the metals too. A shift with the hole comes from the cost in total energy of taking an electron from one atom's O 1s, In 3d, Ga 2p or Zn 2p shell and out of the cell, while the valence electrons relax, without spin, and the atoms and the other core electrons are held. That cost less the 1s level's depth is set against its mean over eight O, or two atoms of that metal, drawn at random from the perfect cell, and the difference is added to the initial-state shift. A defect's cell is aligned with the perfect one on the levels of the half of the atoms that lie furthest from the defect. The atoms described are any hydroxyl's O, the nearest metal to any H on metal and, where electrons are trapped, the nearby metal or pair of metals whose spheres gain most s electrons in r²SCAN. Beside an H, those must also match the metals that hold the electrons in our DFT code. If that leaves no O or no metal, the most changed one is added, which is that within 4 Å whose 1s level the defect moves most, up or down. In, Ga and Zn count as bonded to O within 2.65, 2.35 and 2.5 Å, and to H within 2.45, 2.2 and 2.25, and H to O within 1.3.", "film's_making": "The film is modelled by 8 cubic, periodic and stoichiometric cells of 174 atoms, with no surface and no hydrogen of their own. A learned potential cooled each from a melt, at 10 K/ps from 1,900 to 700 K, at no pressure. r²SCAN relaxed the cells to zero pressure, though a cube keeps a shear stress of about 1 GPa, and aged them: it put a vacancy (neutral, and +2) or a proton at each O, or a hydride beside each metal atom, relaxed, undid that and relaxed again, and kept any form that was over 0.04 eV lower with no O–O or metal–metal bond. A wider search can still find lower ones. A sputtered or ALD film isn't made so, and its structure may differ.", "known_errors": "An initial-state shift can have the wrong sign beside a defect: in our first 450 or so defects, r²SCAN's hole added 0.4 to 1.0 eV at a hydroxyl, and took 0.3 to 1.0 eV from a metal with trapped electrons, 0.2 ± 0.1 from a hydride's metal and 0.1 ± 0.2 from an O beside a vacancy. Beside a charged defect that was alone, with no free carriers, the shifts would be roughly 0.2 eV higher for each positive charge and lower for each negative one, which can be 100% of them, and that isn't added. The few drawn atoms leave the zero of the shifts with a hole unsure by about 0.04 eV, or 8% of a shift of 0.5 eV. In five defects' cells, a cutoff of 600 eV or four k-points moved r²SCAN's shifts by at most 0.01 eV, or 2% of their mean size. Between gases, such shifts were within about 5% of those of PySCF with all electrons, though each metal had only two or three gases. No larger cell was tried, and no second code has repeated a film.", "lab_check": "Against hydroxyls' measured O 1s shifts in eight crystalline hydroxides and oxyhydroxides, r²SCAN's were 14% (0.16 eV) off on average, mostly too small, which passes our bar of 25%. LAK's and HSE06's were 12% off. In amorphous InGaZnO₄, ZnGa₂O₄ and ZnAl₂O₄, seven separations of O 1s from a metal's line, less the same in that metal's own oxide, were 92% (0.23 eV) off in r²SCAN, which misses that bar, though the sources themselves scatter by 0.1 to 0.3 eV. The shifts of metal–metal bonds in GaSe and InSe had the right sign and were 33% too small, but are too few for a test. No shift at a vacancy or a hydride was checked.", "series": "XPS shifts: oxygen vacancies in amorphous Ga–Zn oxide (Ga:Zn = 5:1)", "cell": {"name": "cell 2, site 108", "atoms_with_no_defect": "Ga60 Zn12 O102", "side_Å": 12.89, "film's_density_g/cm³": 5.2}, "charge": "0", "metals_about_the_vacant_site_in_the_perfect_film": "Ga3", "atoms_within_4_Å_of_the_defect_or_described_below,_by_their_numbers_in_this_cell,_xyz_in_Å": "the vacant site: 0.00 0.00 0.00; Ga 8: 0.93 0.98 -0.62; Ga 47: -1.47 0.65 -0.36; O 157: 1.80 -0.13 0.61; Ga 20: 0.68 -0.50 2.01; O 117: -1.03 -1.35 2.17; O 88: -2.34 0.81 1.32; O 153: 1.65 0.84 -2.31; O 85: 1.62 2.54 0.13; O 125: -2.69 -0.51 -1.28; O 104: 1.21 -2.05 -2.04; O 119: 0.88 1.16 2.81; Ga 27: 1.06 -0.70 -3.18; O 74: -2.64 2.04 -0.85; Ga 51: 2.07 2.35 1.92; O 137: -0.72 -0.30 -3.59; O 123: 1.35 -2.05 2.79; Ga 35: -2.69 -0.50 2.55; Ga 41: -2.08 -1.28 -2.85; O 107: 0.48 -3.76 1.01; Zn 67: 3.77 -0.48 1.05", "atoms": [{"line": "O 1s of atom 153", "is": "the most changed O within 4 Å", "neighbours_(and_how_many_O_each_metal_has)": "Ga at 1.84 Å (3 O), Ga at 1.86 Å (4 O), Zn at 1.87 Å (4 O)", "from_the_defect_Å": 2.96, "in_the_perfect_film": "Ga at 1.77 Å (4 O), Zn at 1.86 Å (4 O), Ga at 1.88 Å (4 O)", "moved_from_there_Å": 0.13, "initial-state_shift_in_r²SCAN_eV": -0.02, "of_which_the_change_from_the_perfect_film_eV": -0.38, "shift_with_the_hole_eV": {"r²SCAN": -0.04, "LAK": -0.06, "HSE06": -0.06}}, {"line": "Ga 2p of atom 47", "is": "a metal with a share of the trapped electrons", "neighbours": "O at 1.88, 1.90 and 1.91 Å; nearest metal Ga at 2.44 Å", "from_the_defect_Å": 1.65, "in_the_perfect_film": "O at 1.79, 1.82, 1.83 and 1.83 Å; nearest metal Ga at 2.77 Å", "moved_from_there_Å": 0.39, "s_electrons_gained_in_r²SCAN": 0.11, "initial-state_shift_in_r²SCAN_eV": 0.07, "of_which_the_change_from_the_perfect_film_eV": 0.08, "shift_with_the_hole_eV": {"r²SCAN": -0.27, "LAK": -0.29, "HSE06": -0.29}}, {"line": "Ga 2p of atom 8", "is": "a metal with a share of the trapped electrons", "neighbours": "O at 1.84, 1.87 and 1.87 Å; nearest metal Ga at 2.44 Å", "from_the_defect_Å": 1.49, "in_the_perfect_film": "O at 1.77, 1.84, 1.86 and 1.88 Å; nearest metal Ga at 2.70 Å", "moved_from_there_Å": 0.56, "s_electrons_gained_in_r²SCAN": 0.05, "initial-state_shift_in_r²SCAN_eV": -0.1, "of_which_the_change_from_the_perfect_film_eV": -0.28, "shift_with_the_hole_eV": {"r²SCAN": -0.42, "LAK": -0.48, "HSE06": -0.45}}], "other_atoms_within_4_Å": {"columns": "the atom (and its neighbours), its distance from the defect in Å, its initial-state shift in r²SCAN, and the change in that from the perfect film, in eV", "rows": ["O 157 (Ga2Zn, was Ga3Zn) 1.90 -0.21 -0.11", "Ga 20 (4 O, was 5 O) 2.18 0.44 -0.08", "O 117 (Ga3) 2.76 0.73 0.30", "O 88 (Ga3) 2.81 0.00 -0.02", "O 85 (Ga2Zn) 3.02 0.03 -0.08", "O 125 (Ga3) 3.02 0.39 -0.20", "O 104 (Ga2) 3.14 -0.83 0.08", "O 119 (Ga3) 3.17 0.43 -0.06", "Ga 27 (4 O) 3.43 -0.48 -0.04", "O 74 (Ga4, was Ga3) 3.44 -0.31 -0.01", "Ga 51 (4 O) 3.67 0.34 -0.01", "O 137 (Ga2Zn) 3.67 0.39 0.22", "O 123 (Ga4, was Ga3) 3.72 0.16 -0.05", "Ga 35 (4 O) 3.74 0.09 -0.07", "Ga 41 (4 O) 3.75 0.23 -0.05", "O 107 (Ga3) 3.93 0.24 0.03", "Zn 67 (4 O, was 5 O) 3.94 0.09 0.16"]}, "initial-state_shifts_in_r²SCAN_of_the_cell's_101_O": {"mean_change_from_the_perfect_film_of_the_12_within_4_Å_eV": -0.02, "greatest_eV": {"here": 0.74, "at_the_same_sites_in_the_perfect_film": 0.69}, "number_over_+0.8_eV": {"here": 0, "at_the_same_sites_in_the_perfect_film": 0}}, "mean_seconds_for_one_hole_on_16_vCPUs,_with_the_last_two_starting_from_r²SCAN's_orbitals": {"the start in PBEsol": 254, "r²SCAN": 331, "LAK": 370, "HSE06": 2742}, "run_times": ["r²SCAN ground state, with core levels and field gradients, in VASP, 2 runs (173 to 174 atoms): 493 to 624 s each on 16 vCPUs (AMD EPYC, Intel Xeon).", "single points with a core hole in r²SCAN, then LAK, then HSE06, in VASP, 3 runs (173 atoms): 2,750 to 4,373 s each on 16 vCPUs (AMD EPYC).", "LAK ground state, with core levels and field gradients, in VASP (173 atoms): 566 s on 16 vCPUs (Intel Xeon).", "HSE06 ground state, with core levels and field gradients, in VASP (173 atoms): 2,738 s on 16 vCPUs (Intel Xeon)."]}